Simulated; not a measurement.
{"formula": "P3Te2O12", "space_group": "R-3", "property": "orbital make-up of the electronic states", "method": {"name": "r²SCAN, with Löwdin's projections of the states", "program": "our DFT code", "known_error": "In our tests on 61 crystals, our DFT code and VASP agreed within 0.05 eV on a centre and 1 point on a share nine times in ten, but another choice of orbitals often changes a share by 10 to 60% of itself, and typically moves a centre by 0.1 eV, or by 0.3 for an early metal's d and 0.7 for a metal's p."}, "notes": ["Our DFT code projects the states on free atoms' orbitals, made orthogonal by Löwdin's method, and our own script averages over energy, so counts and shares are approximate.", "A shell's centre is the mean energy of the middle 80% of its filled states, over all its element's atoms, and its marks are the means around their 10% and 90% points. Its count includes its share of the bonds, so a formally empty shell has one too.", "What a shell has below the lowest energy that is counted, as in the 2s bands of N, O and F, is left out, so its count can be short.", "Energies are from the valence-band top, and states are counted down to −12 eV, or −17 for Te 5s. A shell may have gaps between its marks, so its centre is a mean and needn't be a level. Weight in a distant band can pull a mark far out, and the centre too.", "The shares of the highest filled and the lowest empty state are means over any states that are degenerate with them. Those within 0.3 eV can differ, since a flatter band nearby can outweigh that state.", "The rest of the states lies in shells that aren't named, such as most elements' outer s, or in no orbital, as between the atoms.", "These states are calculated without spin–orbit coupling, which would split Te 5p.", "The remaining notes are on the crystal's structure and ground state.", "r²SCAN can choose the wrong magnetic order, or give one to a crystal that really has none."], "caution": "The crystal's structure or ground state is in some doubt; see the notes after the results.", "values": {"filled_shells": {"P 3p": {"electrons_per_atom": 1.0, "centre_eV": -6.19, "lower_mark_eV": -8.5, "upper_mark_eV": -3.3}, "Te 5s": {"electrons_per_atom": 1.5, "centre_eV": -9.31, "lower_mark_eV": -13.5, "upper_mark_eV": -0.4}, "Te 5p": {"electrons_per_atom": 1.6, "centre_eV": -7.31, "lower_mark_eV": -9.9, "upper_mark_eV": -3.2}, "O 2p": {"electrons_per_atom": 4.9, "centre_eV": -4.01, "lower_mark_eV": -8.0, "upper_mark_eV": -1.7}}, "shares_within_0.3_eV_of_the_valence_band_top_percent": {"O 2p": 60, "Te 5s": 28, "Te 5p": 2, "P 3p": 2, "the rest": 9}, "shares_within_0.3_eV_of_the_conduction_band_bottom_percent": {"O 2p": 56, "Te 5s": 30, "P 3p": 2, "Te 5p": 1, "the rest": 10}, "shares_of_the_highest_filled_state_percent": {"O 2p": 60, "Te 5s": 28, "P 3p": 2, "Te 5p": 2, "the rest": 7}, "shares_of_the_lowest_empty_state_percent": {"O 2p": 55, "Te 5s": 31, "P 3p": 3, "Te 5p": 2, "the rest": 9}}, "structure": {"cell": {"a": 8.611, "c": 21.924}, "sites": [["P", "18f", 0.0021, 0.3023, 0.2536], ["Te", "6c", 0, 0, 0.1579], ["Te", "6c", 0, 0, 0.3623], ["O", "18f", 0.0185, 0.7596, 0.6814], ["O", "18f", 0.0341, 0.1945, 0.5799], ["O", "18f", 0.0772, 0.2285, 0.8938], ["O", "18f", 0.0856, 0.2134, 0.2126]], "relaxed_in": "r²SCAN", "starting_structure": "a calculated one from the Alexandria database"}, "ground_state": {"method": "r²SCAN", "program": "our DFT code", "energy_above_hull_meV_per_atom": 57, "magnetic_order": "antiferromagnetic"}, "notes_on_the_results": {"notes": ["The remaining notes are on the crystal's structure and ground state.", "The crystal's relaxation moved far from the starting structure.", "Each spin is spread over several atoms or lies between them. The spin density's absolute value adds up to 1.11 μB per formula unit, and the moments within atomic spheres, without their signs, to 0.75. The state that counts as parallel spins has a net moment of 1.00 μB per formula unit.", "Where a spin is spread over several atoms, as here, the gap in r²SCAN was typically about half of HSE06's in our tests.", "By the formula's charges, its Te has a partly filled s shell, so in the real crystal those ions may split into two valences, and have no moments. In our tests the lowest forms of BaBiO₃, SrBiO₃ and BiO₂ had two Bi sites and no moments."]}, "run_times": {"this_property": ["Our DFT code, r²SCAN single point with density of states (68 atoms, 4×4×4 k-mesh, 8×8×8 k-mesh for the density of states, spin-polarised): 15 min on 16 vCPUs (Intel Xeon)."]}}